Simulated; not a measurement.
{"formula": "C16H19NO3S", "space_group": "P1", "property": "band gap", "method": {"name": "HSE06, without phonons or spin–orbit coupling, but for the values that name the coupling", "program": "dft", "known_error": ""}, "notes": ["HSE06's band edges were sought on its k-mesh, at points where the ground state's bands lie at or near their edges, and where its own levels pointed to a narrower gap. So a place that symmetry doesn't fix is usually taken from those bands, and is only rough.", "Coordinates of k are in the reciprocal axes of the conventional cell."], "structure": {"cell": {"a": 7.362, "b": 7.896, "c": 12.734, "alpha": 99.73, "beta": 89.33, "gamma": 98.78}, "sites": [["C", "1a", 0, 0, 0], ["C", "1a", -0.0014, 0.1458, 0.1931], ["C", "1a", -0.0038, 0.4393, 0.46], ["C", "1a", 0.0211, 0.3009, 0.2767], ["C", "1a", 0.0282, 0.1682, 0.0785], ["C", "1a", 0.0398, 0.6013, 0.4301], ["C", "1a", 0.071, 0.4667, 0.2494], ["C", "1a", 0.0859, 0.5993, 0.7501], ["C", "1a", 0.0793, 0.6164, 0.3246], ["C", "1a", 0.1226, 0.7793, 0.8199], ["C", "1a", 0.1391, 0.8816, 0.015], ["C", "1a", 0.1622, 0.482, 0.8176], ["C", "1a", 0.1595, 0.5781, 0.931], ["C", "1a", 0.4305, 0.1274, 0.3627], ["C", "1a", 0.4825, -0.0141, 0.5434], ["C", "1a", 0.4893, 0.8371, 0.4668], ["C", "1a", 0.5128, 0.9746, 0.6521], ["C", "1a", 0.5202, 0.1295, 0.7356], ["C", "1a", 0.5215, 0.6824, 0.4953], ["C", "1a", 0.5432, 0.8154, 0.6784], ["C", "1a", 0.5472, 0.6694, 0.6016], ["C", "1a", 0.5462, 0.7908, 0.1271], ["C", "1a", 0.5532, 0.2727, 0.9306], ["C", "1a", 0.5622, 0.3487, 0.1192], ["C", "1a", 0.5746, 0.7104, 0.0126], ["C", "1a", 0.5843, 0.1206, 0.8462], ["C", "1a", 0.6199, 0.6734, 0.1959], ["C", "1a", 0.6811, 0.5234, 0.1166], ["C", "1a", 0.6779, 0.4417, 0.9199], ["C", "1a", 0.9317, 0.138, 0.5674], ["C", "1a", 0.9822, 0.8989, 0.8146], ["C", "1a", 0.9865, 0.2858, 0.3852], ["H", "1a", 0.0673, 0.2009, 0.5986], ["H", "1a", 0.0443, 0.7171, 0.4902], ["H", "1a", 0.0865, 0.3504, 0.8108], ["H", "1a", 0.1027, 0.4783, 0.1674], ["H", "1a", 0.1123, 0.7434, 0.3013], ["H", "1a", 0.1131, 0.8296, 0.0886], ["H", "1a", 0.1525, 0.5991, 0.6732], ["H", "1a", 0.1645, 0.2402, 0.0683], ["H", "1a", 0.2589, 0.8478, 0.8043], ["H", "1a", 0.2788, 0.9557, 0.0177], ["H", "1a", 0.3052, 0.4691, 0.7986], ["H", "1a", 0.3131, 0.0278, 0.3356], ["H", "1a", 0.3995, 0.7943, 0.1373], ["H", "1a", 0.409, 0.2942, 0.9301], ["H", "1a", 0.4172, 0.3678, 0.1211], ["H", "1a", 0.407, 0.2477, 0.3374], ["H", "1a", 0.47, 0.8417, 0.3835], ["H", "1a", 0.5202, 0.0016, 0.8731], ["H", "1a", 0.5127, 0.6208, 0.2468], ["H", "1a", 0.5257, 0.5702, 0.4334], ["H", "1a", 0.5587, 0.0901, 0.3292], ["H", "1a", 0.5619, 0.8051, 0.7612], ["H", "1a", 0.5676, 0.547, 0.6239], ["H", "1a", 0.5946, 0.2974, 0.1901], ["H", "1a", 0.6174, 0.9247, 0.1416], ["H", "1a", 0.6412, 0.4909, 0.8493], ["H", "1a", 0.7318, 0.1112, 0.8437], ["H", "1a", 0.7344, 0.7436, 0.2467], ["H", "1a", 0.8206, 0.417, 0.9146], ["H", "1a", 0.8254, 0.512, 0.1281], ["H", "1a", 0.8253, 0.2164, 0.5952], ["H", "1a", 0.8438, 0.8289, 0.8247], ["H", "1a", 0.8604, 0.9303, 0.0058], ["H", "1a", 0.8972, 0.0125, 0.5935], ["H", "1a", 0.9323, 0.2508, 0.0577], ["H", "1a", 0.9376, 0.5603, 0.7367], ["H", "1a", 0.9884, 0.9466, 0.7388], ["H", "1a", 0.9675, 0.4328, 0.5425], ["O", "1a", 0.0191, 0.0481, 0.896], ["O", "1a", 0.188, 0.5229, 0.0129], ["O", "1a", 0.4816, 0.2656, 0.7136], ["O", "1a", 0.5311, 0.762, 0.932], ["O", "1a", 0.5929, 0.2221, 0.0302], ["O", "1a", 0.9503, 1.0009, 0.2165], ["N", "1a", 0.1224, 0.7391, 0.927], ["N", "1a", 0.6588, 0.5702, 0.0126], ["S", "1a", 0.4445, 0.182, 0.5062], ["S", "1a", 0.9327, 0.0815, 0.424]], "relaxed_in": "r²SCAN+rVV10", "starting_structure": "a measured one from the Crystallography Open Database"}, "values": {"band_gap_eV": 3.45, "gap_type": "indirect", "valence_top_at": "zone-boundary point k = (0.5, −0.5, 0.5)", "conduction_bottom_at": "zone-boundary point k = (0, 0.5, −0.5)", "least_direct_gap_eV": 3.51, "least_direct_gap_at": "near k = (0.21, −0.36, 0.45)", "band_gap_with_spin_orbit_eV": 3.45}, "ground_state": {"method": "r²SCAN+rVV10", "program": "dft", "energy_above_hull_meV_per_atom": 169, "band_gap_eV": 2.7, "magnetic_order": "none"}, "notes_on_the_results": {"notes": ["Spin–orbit coupling doesn't change the gap in r²SCAN on this structure, and so is taken not to change HSE06's.", "The remaining notes are on the crystal's structure and ground state.", "Its volume ends 6% smaller than in the measured structure from which it began. The calculation leaves out thermal and zero-point expansion."]}, "run_times": {"this_property": ["HSE06 single point with band energies (80 atoms, 12 k-points, bands at 8 k-points): 1.9 min on 32 vCPUs (Intel Xeon).", "r²SCAN single point, 2 runs (80 atoms): 21 s (18 k-points) and 71 s (60 k-points) on 16 vCPUs (Intel Xeon).", "r²SCAN single point with band energies, 3 runs (80 atoms, 18 k-points): from 38 s (bands at 15 k-points) to 1.7 min (bands at 96 k-points) on 16 vCPUs (Intel Xeon), summing to 3.4 min.", "r²SCAN+SOC single point with band energies (80 atoms, 18 k-points, with a search for the band edges over many further k-points): 6.2 min on 16 vCPUs (Intel Xeon).", "Together these used 4.0 vCPU-hours.", "Of these, the runs added for a study of the band edges with spin–orbit coupling (methods run: r²SCAN, r²SCAN+SOC) used 3.0 vCPU-hours.", "A calculation may also rest on runs that weren't added for it."]}}